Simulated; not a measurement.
{"formula": "BaInGeF", "space_group": "P4/nmm", "property": "Seebeck coefficient against doping and temperature", "of": {"carriers": "holes"}, "method": {"name": "Boltzmann equation at a constant relaxation time, on HSE06's bands with spin–orbit coupling, as our own script fitted them to its levels and r²SCAN's", "program": "The DFT code and BoltzTraP2 26.3.1", "known_error": "In our tests on five undoped semimetals at 300 K, it had the wrong sign in two, and missed the measured coefficients by 8 to 79 μV/K, while it gave another, Fe₂VAl, a false gap of about 1 eV. In later tests with the DFT code on ScAs and WSi₂, whose bands overlap by over 1 eV, it had the right signs, and missed their small coefficients by up to 7 μV/K. Our only test on a doped crystal whose bands overlap by over 0.1 eV in r²SCAN was Cu₃SbSe₄, which is really a semiconductor, and there it missed measured coefficients by up to 370 μV/K. Our checks add no k-points between the lines that a note describes, so a value can occasionally be off by several times what they show, above all where many bands cross near an edge, as in a supercell. The valence and conduction bands come so close near the Fermi level that the interpolation may not follow them, which our checks wouldn't show. That can put the mean conductivities about 10% off, the first set's mean coefficients about 10% or 10 μV/K, whichever is more, and the other values perhaps further."}, "notes": ["Each mass is that of one parabolic band with as many holes and the same conductivity or Seebeck coefficient. Those are of the holes alone, and count the undoped crystal's own among them.", "While one sign of carrier conducts, the coefficient depends on how the relaxation time changes with energy, and not on its length. The second set of values has scattering in proportion to the density of states, which in doped crystals missed measurements by more, nearly always falling short, and sometimes had the wrong sign. Among undoped semimetals it had the measured sign in CoSi, NbP, NbAs, TaAs and ScAs, but on r²SCAN's bands not in Fe₂VAl.", "The highest power factor is sought among the dopings of 10¹⁷ to 10²¹ per cm³ that give the coefficient the carriers' own sign, and leave the Fermi level within 0.5 eV of the overlap.", "Doping only moves the Fermi level in the static crystal's bands, which is crude at 10²¹ per cm³. Phonon drag and polarons are left out, and whether the crystal can be so doped or so heated isn't calculated."], "caution": "Some of these results are doubtful; see the notes after them.", "structure": {"origin_choice": 2, "cell": {"a": 4.452, "c": 9.552}, "sites": [["Ba", "2c", 0.25, 0.25, 0.3503], ["In", "2a", 0.75, 0.25, 0], ["Ge", "2c", 0.25, 0.25, 0.8178], ["F", "2b", 0.75, 0.25, 0.5]], "relaxed_in": "r²SCAN+rVV10", "starting_structure": "a calculated one, made by putting other elements into a structure from the Materials Project or the Crystallography Open Database and relaxing it with the learned potential PET-OMat"}, "values": {"net_doping_per_cm3": [1e+18, 1e+19, 1e+20, 1e+21], "seebeck_coefficient_microvolt_per_K": {"300 K": [-3, -2, 2, 22], "600 K": [5, 6, 9, 26], "900 K": [14, 14, 16, 28]}, "seebeck_coefficient_with_scattering_by_density_of_states_microvolt_per_K": {"300 K": [-7, -7, -3, 27], "600 K": [-12, -11, -6, 28], "900 K": [-16, -16, -10, 23]}, "seebeck_coefficient_by_axis_microvolt_per_K": {"a": {"300 K": [-3, -2, 2, 22], "600 K": [5, 5, 9, 26], "900 K": [13, 14, 16, 28]}, "c": {"300 K": [null, null, null, null], "600 K": [null, null, null, null], "900 K": [null, null, null, null]}}, "conductivity_over_relaxation_time_1e18_per_ohm_m_s": {"300 K": [100, 100, 100, 150], "600 K": [110, 110, 110, 150], "900 K": [120, 120, 120, 150]}, "conductivity_over_relaxation_time_by_axis_1e18_per_ohm_m_s": {"a": {"300 K": [160, 160, 160, 230], "600 K": [170, 170, 170, 220], "900 K": [170, 170, 180, 220]}, "c": {"300 K": [null, null, null, null], "600 K": [null, null, null, null], "900 K": [null, null, null, null]}}, "undoped_seebeck_coefficient_microvolt_per_K": {"300 K": -3, "600 K": 5, "900 K": 14}, "undoped_seebeck_coefficient_with_scattering_by_density_of_states_microvolt_per_K": {"300 K": -7, "600 K": -12, "900 K": -16}, "undoped_seebeck_coefficient_by_axis_microvolt_per_K": {"a": {"300 K": -3, "600 K": 5, "900 K": 13}, "c": {"300 K": null, "600 K": null, "900 K": null}}, "undoped_conductivity_over_relaxation_time_1e18_per_ohm_m_s": {"300 K": 100, "600 K": 110, "900 K": 120}, "undoped_conductivity_over_relaxation_time_by_axis_1e18_per_ohm_m_s": {"a": {"300 K": 160, "600 K": 170, "900 K": 170}, "c": {"300 K": null, "600 K": null, "900 K": null}}, "undoped_carriers_of_each_sign_per_cm3": {"300 K": 1.6e+20, "600 K": 2.3e+20, "900 K": 3e+20}, "fermi_level_below_the_valence_band_top_eV": {"300 K": [0.09, 0.09, 0.11, 0.28], "600 K": [0.09, 0.09, 0.11, 0.28], "900 K": [0.09, 0.09, 0.11, 0.28]}, "conductivity_mass_in_electron_masses": {"300 K": [0.14, 0.14, 0.15, 0.19], "600 K": [0.16, 0.16, 0.16, 0.2], "900 K": [0.18, 0.18, 0.18, 0.23]}, "seebeck_mass_in_electron_masses": {"300 K": [1.4, 1.4, 1.3, 0.91], "600 K": [1.2, 1.2, 1.2, 0.77], "900 K": [1.0, 1.0, 1.0, 0.7]}, "highest_power_factor_over_relaxation_time_1e10_W_per_m_K2_s": {"300 K": null, "600 K": null, "900 K": null}, "doping_at_that_power_factor_per_cm3": {"300 K": null, "600 K": null, "900 K": null}, "seebeck_coefficient_at_that_power_factor_microvolt_per_K": {"300 K": null, "600 K": null, "900 K": null}, "overlap_of_these_bands_eV": 0.26}, "ground_state": {"method": "r²SCAN+rVV10", "program": "dft", "energy_above_hull_meV_per_atom": 0, "magnetic_order": "none"}, "notes_on_the_results": {"notes": ["The bands are r²SCAN's, corrected by a fit to HSE06's own levels at 54 k-points. Near the edges the fit misses a point that is left out of it by about 8 meV, on average.", "The bands have an overlap of 0.26 eV, against an overlap of 0.32 eV in r²SCAN with spin–orbit coupling. A narrow gap or an overlap can change much with the method, and these results with it. HSE06 was made self-consistent on a thin k-mesh, which can widen a narrow gap by about 0.05 eV.", "Within 0.3 eV of their top, the valence bands have maxima at Γ (one valley) and at a point near k = (0.2, 0.01, 0) (4 valleys, 0.06 eV lower). Here k is in the reciprocal axes of the conventional cell. Valleys with a barrier of under 15 meV between them count as one. Where two bands cross, the interpolation can make the crossing look like a valley.", "The sums count the calculated bands' states within 1.2 eV of the band edges, with BoltzTraP2's limit on the Fermi function's argument (fd._FD_XMAX) set to 60. For the second set, our script finds the mean squared velocity at each energy in bins of 0.005 meV, on up to eight randomly shifted k-meshes.", "BoltzTraP2 interpolated the bands from 860 k-points that symmetry leaves distinct, and misses further points near the edges by about 7 meV. The crystal's lattice planes lie up to 9.6 Å apart, so each k-point near a band edge was put on a line of 16 across the zone, at right angles to those planes. As a check, the sums were repeated with lines of half as many, and with a Fourier series that is smoother from one line to the next, and on a coarser mesh of the interpolated bands, each time with other random shifts. That changes the given tables of Seebeck coefficients and conductivities by 5% or less, with a coefficient's size taken as at least 86 μV/K and at most 500. Any that it changes by over 5%, or doesn't give, is null, as is an axis's coefficient wherever its conductivity is. So is any mass or power factor that rests on one, or itself changes by over 10%, or whose best doping isn't settled. The values along an axis are null wherever it conducts under 2% as well as the best, since the fit's errors of a few meV can exceed the bands' own dispersion along it.", "If the real crystal has a gap, even HSE06 may leave it too narrow or closed, since the structure was relaxed without one, which can move the bonds that set it.", "The undoped crystal's own electrons and holes change the coefficient by 10 μV/K or more up to 10²⁰ per cm³ at 300 K, up to 10²¹ at 600 K and up to 10²¹ at 900 K, and the second set's often at heavier doping and lower temperature too. Those values, of which some even have their sign reversed, hang on the overlap, and on giving electrons and holes the same relaxation time.", "The undoped values hang on the overlap, and the coefficient above all on the assumption that electrons and holes have the same relaxation time. At 600 and 900 K the two sets disagree even in its sign, so the bands alone don't settle it.", "The values without an axis are for grains of all orientations side by side. It can conduct under 5% as well along c as it does at best, so the coefficient there is of little use, and a few carriers of the other sign can set it.", "The remaining notes are on the crystal's structure and ground state.", "The ground state's bands, in r²SCAN+rVV10, touch or overlap only slightly, and that functional can close a real gap."]}, "run_times": {"this_property": ["r²SCAN single point, 2 runs (8 atoms): 8 s (75 k-points) and 12 s (486 k-points) on 4 vCPUs (AMD EPYC).", "r²SCAN single point with band energies, 3 runs (8 atoms, 256 k-points): from 10 s (bands at 15 k-points) to 32 s (bands at 126 k-points) on 4 vCPUs (AMD EPYC), summing to 55 s.", "r²SCAN single point with band energies (8 atoms, 256 k-points, bands at 379 k-points): 11 s on 16 vCPUs (AMD EPYC).", "r²SCAN+SOC single point with band energies, 9 runs (8 atoms, 294 k-points): from 12 s (bands at 6 k-points) to 51 s (bands at 117 k-points) on 16 vCPUs (Intel Xeon), summing to 4.6 min.", "Gaussian-process model of a hybrid's correction to the bands, 3 runs: 2 s each on 4 vCPUs (AMD EPYC), summing to 6 s.", "HSE06+SOC single point with band energies, 2 runs (8 atoms, 18 k-points, light settings): 2.0 min (bands at 28 k-points) and 2.3 min (bands at 20 k-points) on 16 vCPUs (Intel Xeon).", "r²SCAN+SOC single point with band energies, 2 runs (8 atoms, 294 k-points, bands at 150 k-points): 65 to 67 s each on 16 vCPUs (Intel Xeon).", "BoltzTraP2, band interpolation and Boltzmann transport, 4 runs (8 atoms, 5 bands): from 18 s to 34 s (both of those: 860 irreducible k-points) on 4 vCPUs (AMD EPYC), summing to 94 s.", "BoltzTraP2, band interpolation and search for valleys (8 atoms, 5 bands, 566 irreducible k-points): 12 s on 4 vCPUs (AMD EPYC).", "Together these used 3.2 vCPU-hours."]}}